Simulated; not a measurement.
{"series": "recombinative desorption, as the reaction changes (crystal: Si; face: (001)-2×1; cover of the other sites: H; site: neighbouring atoms of two dimers in one row; strain: strained by −3.0% in its plane)", "what_changes": "the reaction", "about": "These values are gathered from the members' own records, and the series may have further members that aren't given here. A pair of members is compared in the methods that have both. The methods disagree on it if two put it in opposite orders, each by more than any stated margin, and it's otherwise too close to tell if one is within that margin. Signs are counted likewise. A percentage is null where the mean size is within the margin. Agreement between methods doesn't show that they're right.", "quantities": [{"quantity": "the barrier from the lowest earlier minimum on the surface to the saddle, in eV", "methods_and_checks": [{"for": ["Cl* + H* → HCl(g), at neighbouring atoms of two dimers in one row (Si–Cl and Si–H)"], "about": "Plane-wave PAW DFT on slabs in the DFT code, with no zero-point terms. A learned potential proposed the structures, r²SCAN+rVV10 converged them, and any other method is a single point on those. This sort of step missed our check against measurements. Against 6 measured barriers to the desorption of H₂ from Si, Ge and diamond, and of HCl and HBr from Ge, with zero-point terms added and the lowest of our mechanisms for each, r²SCAN+rVV10 was off by 0.33 eV on average (15% of their mean size), and too high in 4. On the same structures the error was 0.34 eV (15%) in HSE06-D3(BJ), 0.43 eV (19%) in rev-vdW-DF2, 0.49 eV (21%) in RPBE. Of 8 differences over 0.3 eV between those cases, r²SCAN+rVV10 had the right sign in 8, and was off by 0.63 eV (39%) on average. Most of the references rest on desorption peaks with an assumed prefactor, and are uncertain by about 15%. The largest misses, on diamond, are each for one mechanism. RPBE has no dispersion term, so can put a state that dispersion binds, as it does a large adsorbed molecule, far too high. The methods' agreement is therefore also counted without it. A value “on a cluster” is a hybrid's on the slab, corrected to the named method on a cluster that is cut from it, and so isn't independent of that hybrid's."}, {"for": ["H* + H* → H₂(g), at neighbouring atoms of two dimers in one row (Si–H and Si–H)"], "about": "Plane-wave PAW DFT on slabs in the DFT code, with no zero-point terms. A learned potential proposed the structures, r²SCAN+rVV10 converged them, and any other method is a single point on those. This sort of step missed our check against measurements. Against 6 measured barriers to the desorption of H₂ from Si, Ge and diamond, and of HCl and HBr from Ge, with zero-point terms added and the lowest of our mechanisms for each, r²SCAN+rVV10 was off by 0.33 eV on average (15% of their mean size), and too high in 4. On the same structures the error was 0.34 eV (15%) in HSE06-D3(BJ), 0.43 eV (19%) in rev-vdW-DF2, 0.49 eV (21%) in RPBE. Of 8 differences over 0.3 eV between those cases, r²SCAN+rVV10 had the right sign in 8, and was off by 0.63 eV (39%) on average. Most of the references rest on desorption peaks with an assumed prefactor, and are uncertain by about 15%. The largest misses, on diamond, are each for one mechanism. RPBE has no dispersion term, so can put a state that dispersion binds, as it does a large adsorbed molecule, far too high. The methods' agreement is therefore also counted without it."}], "members": [{"member": "Cl* + H* → HCl(g), at neighbouring atoms of two dimers in one row (Si–Cl and Si–H)", "note": "Its own record lists a doubt. Its saddle is very loose, or another motion's.", "r²SCAN+rVV10": 3.08, "CCSD(T) on a cluster": 3.14, "HSE06-D3(BJ)": 3.02, "rev-vdW-DF2": 2.79, "RPBE": 2.8, "ωB97M-V on a cluster": 3.11}, {"member": "H* + H* → H₂(g), at neighbouring atoms of two dimers in one row (Si–H and Si–H)", "r²SCAN+rVV10": 2.34, "HSE06-D3(BJ)": 2.31, "rev-vdW-DF2": 2.11, "RPBE": 2.15, "ωB97M-V": 2.81}], "agreement": {"margin": 0.03, "all methods but CCSD(T) on a cluster and RPBE and ωB97M-V on a cluster": {"on_each_member's_sign": {"agree": 2, "disagree": 0}, "on_each_pair's_order": {"agree": 1, "disagree": 0}}, "all methods": {"on_each_member's_sign": {"agree": 2, "disagree": 0}, "on_each_pair's_order": {"agree": 1, "disagree": 0}}, "HSE06-D3(BJ) against r²SCAN+rVV10": {"on_each_member's_sign": {"agree": 2, "disagree": 0}, "on_each_pair's_order": {"agree": 1, "disagree": 0}, "mean_difference": -0.045, "mean_absolute_difference_as_percent_of_the_mean_size": 1.7, "mean_absolute_difference_in_changes_between_members_as_percent_of_their_mean_size": 4.1}, "rev-vdW-DF2 against r²SCAN+rVV10": {"on_each_member's_sign": {"agree": 2, "disagree": 0}, "on_each_pair's_order": {"agree": 1, "disagree": 0}, "mean_difference": -0.26, "mean_absolute_difference_as_percent_of_the_mean_size": 9.6, "mean_absolute_difference_in_changes_between_members_as_percent_of_their_mean_size": 8.1}, "RPBE against r²SCAN+rVV10": {"on_each_member's_sign": {"agree": 2, "disagree": 0}, "on_each_pair's_order": {"agree": 1, "disagree": 0}, "mean_difference": -0.235, "mean_absolute_difference_as_percent_of_the_mean_size": 8.7, "mean_absolute_difference_in_changes_between_members_as_percent_of_their_mean_size": 12.2}}}, {"quantity": "the largest rise on the whole way from the reactants to the products, any desorption included, in eV", "methods_and_checks": [{"for": ["Cl* + H* → HCl(g), at neighbouring atoms of two dimers in one row (Si–Cl and Si–H)"], "about": "Plane-wave PAW DFT on slabs in the DFT code, with no zero-point terms. A learned potential proposed the structures, r²SCAN+rVV10 converged them, and any other method is a single point on those. This sort of step missed our check against measurements. Against 6 measured barriers to the desorption of H₂ from Si, Ge and diamond, and of HCl and HBr from Ge, with zero-point terms added and the lowest of our mechanisms for each, r²SCAN+rVV10 was off by 0.33 eV on average (15% of their mean size), and too high in 4. On the same structures the error was 0.34 eV (15%) in HSE06-D3(BJ), 0.43 eV (19%) in rev-vdW-DF2, 0.49 eV (21%) in RPBE. Of 8 differences over 0.3 eV between those cases, r²SCAN+rVV10 had the right sign in 8, and was off by 0.63 eV (39%) on average. Most of the references rest on desorption peaks with an assumed prefactor, and are uncertain by about 15%. The largest misses, on diamond, are each for one mechanism. RPBE has no dispersion term, so can put a state that dispersion binds, as it does a large adsorbed molecule, far too high. The methods' agreement is therefore also counted without it. A value “on a cluster” is a hybrid's on the slab, corrected to the named method on a cluster that is cut from it, and so isn't independent of that hybrid's."}, {"for": ["H* + H* → H₂(g), at neighbouring atoms of two dimers in one row (Si–H and Si–H)"], "about": "Plane-wave PAW DFT on slabs in the DFT code, with no zero-point terms. A learned potential proposed the structures, r²SCAN+rVV10 converged them, and any other method is a single point on those. This sort of step missed our check against measurements. Against 6 measured barriers to the desorption of H₂ from Si, Ge and diamond, and of HCl and HBr from Ge, with zero-point terms added and the lowest of our mechanisms for each, r²SCAN+rVV10 was off by 0.33 eV on average (15% of their mean size), and too high in 4. On the same structures the error was 0.34 eV (15%) in HSE06-D3(BJ), 0.43 eV (19%) in rev-vdW-DF2, 0.49 eV (21%) in RPBE. Of 8 differences over 0.3 eV between those cases, r²SCAN+rVV10 had the right sign in 8, and was off by 0.63 eV (39%) on average. Most of the references rest on desorption peaks with an assumed prefactor, and are uncertain by about 15%. The largest misses, on diamond, are each for one mechanism. RPBE has no dispersion term, so can put a state that dispersion binds, as it does a large adsorbed molecule, far too high. The methods' agreement is therefore also counted without it."}], "members": [{"member": "Cl* + H* → HCl(g), at neighbouring atoms of two dimers in one row (Si–Cl and Si–H)", "note": "Its own record lists a doubt.", "r²SCAN+rVV10": 3.2, "HSE06-D3(BJ)": 3.2, "rev-vdW-DF2": 3.14, "RPBE": 2.8}, {"member": "H* + H* → H₂(g), at neighbouring atoms of two dimers in one row (Si–H and Si–H)", "r²SCAN+rVV10": 2.35, "HSE06-D3(BJ)": 2.37, "rev-vdW-DF2": 2.28, "RPBE": 2.15, "ωB97M-V": 2.81}], "agreement": {"margin": 0.03, "all methods but RPBE": {"on_each_member's_sign": {"agree": 2, "disagree": 0}, "on_each_pair's_order": {"agree": 1, "disagree": 0}}, "all methods": {"on_each_member's_sign": {"agree": 2, "disagree": 0}, "on_each_pair's_order": {"agree": 1, "disagree": 0}}, "HSE06-D3(BJ) against r²SCAN+rVV10": {"on_each_member's_sign": {"agree": 2, "disagree": 0}, "on_each_pair's_order": {"agree": 1, "disagree": 0}, "mean_difference": 0.01, "mean_absolute_difference_as_percent_of_the_mean_size": 0.4, "mean_absolute_difference_in_changes_between_members_as_percent_of_their_mean_size": 2.4}, "rev-vdW-DF2 against r²SCAN+rVV10": {"on_each_member's_sign": {"agree": 2, "disagree": 0}, "on_each_pair's_order": {"agree": 1, "disagree": 0}, "mean_difference": -0.065, "mean_absolute_difference_as_percent_of_the_mean_size": 2.3, "mean_absolute_difference_in_changes_between_members_as_percent_of_their_mean_size": 1.2}, "RPBE against r²SCAN+rVV10": {"on_each_member's_sign": {"agree": 2, "disagree": 0}, "on_each_pair's_order": {"agree": 1, "disagree": 0}, "mean_difference": -0.3, "mean_absolute_difference_as_percent_of_the_mean_size": 10.8, "mean_absolute_difference_in_changes_between_members_as_percent_of_their_mean_size": 23.5}}}, {"quantity": "the reaction energy, in eV", "methods_and_checks": [{"for": ["Cl* + H* → HCl(g), at neighbouring atoms of two dimers in one row (Si–Cl and Si–H)"], "about": "Plane-wave PAW DFT on slabs in the DFT code, with no zero-point terms. A learned potential proposed the structures, r²SCAN+rVV10 converged them, and any other method is a single point on those. This sort of step missed our check against measurements. Against 6 measured barriers to the desorption of H₂ from Si, Ge and diamond, and of HCl and HBr from Ge, with zero-point terms added and the lowest of our mechanisms for each, r²SCAN+rVV10 was off by 0.33 eV on average (15% of their mean size), and too high in 4. On the same structures the error was 0.34 eV (15%) in HSE06-D3(BJ), 0.43 eV (19%) in rev-vdW-DF2, 0.49 eV (21%) in RPBE. Of 8 differences over 0.3 eV between those cases, r²SCAN+rVV10 had the right sign in 8, and was off by 0.63 eV (39%) on average. Most of the references rest on desorption peaks with an assumed prefactor, and are uncertain by about 15%. The largest misses, on diamond, are each for one mechanism. RPBE has no dispersion term, so can put a state that dispersion binds, as it does a large adsorbed molecule, far too high. The methods' agreement is therefore also counted without it. A value “on a cluster” is a hybrid's on the slab, corrected to the named method on a cluster that is cut from it, and so isn't independent of that hybrid's."}, {"for": ["H* + H* → H₂(g), at neighbouring atoms of two dimers in one row (Si–H and Si–H)"], "about": "Plane-wave PAW DFT on slabs in the DFT code, with no zero-point terms. A learned potential proposed the structures, r²SCAN+rVV10 converged them, and any other method is a single point on those. This sort of step missed our check against measurements. Against 6 measured barriers to the desorption of H₂ from Si, Ge and diamond, and of HCl and HBr from Ge, with zero-point terms added and the lowest of our mechanisms for each, r²SCAN+rVV10 was off by 0.33 eV on average (15% of their mean size), and too high in 4. On the same structures the error was 0.34 eV (15%) in HSE06-D3(BJ), 0.43 eV (19%) in rev-vdW-DF2, 0.49 eV (21%) in RPBE. Of 8 differences over 0.3 eV between those cases, r²SCAN+rVV10 had the right sign in 8, and was off by 0.63 eV (39%) on average. Most of the references rest on desorption peaks with an assumed prefactor, and are uncertain by about 15%. The largest misses, on diamond, are each for one mechanism. RPBE has no dispersion term, so can put a state that dispersion binds, as it does a large adsorbed molecule, far too high. The methods' agreement is therefore also counted without it."}], "members": [{"member": "Cl* + H* → HCl(g), at neighbouring atoms of two dimers in one row (Si–Cl and Si–H)", "note": "Its own record lists a doubt.", "r²SCAN+rVV10": 3.2, "HSE06-D3(BJ)": 3.2, "rev-vdW-DF2": 3.14, "RPBE": 2.78}, {"member": "H* + H* → H₂(g), at neighbouring atoms of two dimers in one row (Si–H and Si–H)", "r²SCAN+rVV10": 2.35, "HSE06-D3(BJ)": 2.37, "rev-vdW-DF2": 2.28, "RPBE": 2.13, "ωB97M-V": 2.76}], "agreement": {"margin": 0.03, "all methods but RPBE": {"on_each_member's_sign": {"agree": 2, "disagree": 0}, "on_each_pair's_order": {"agree": 1, "disagree": 0}}, "all methods": {"on_each_member's_sign": {"agree": 2, "disagree": 0}, "on_each_pair's_order": {"agree": 1, "disagree": 0}}, "HSE06-D3(BJ) against r²SCAN+rVV10": {"on_each_member's_sign": {"agree": 2, "disagree": 0}, "on_each_pair's_order": {"agree": 1, "disagree": 0}, "mean_difference": 0.01, "mean_absolute_difference_as_percent_of_the_mean_size": 0.4, "mean_absolute_difference_in_changes_between_members_as_percent_of_their_mean_size": 2.4}, "rev-vdW-DF2 against r²SCAN+rVV10": {"on_each_member's_sign": {"agree": 2, "disagree": 0}, "on_each_pair's_order": {"agree": 1, "disagree": 0}, "mean_difference": -0.065, "mean_absolute_difference_as_percent_of_the_mean_size": 2.3, "mean_absolute_difference_in_changes_between_members_as_percent_of_their_mean_size": 1.2}, "RPBE against r²SCAN+rVV10": {"on_each_member's_sign": {"agree": 2, "disagree": 0}, "on_each_pair's_order": {"agree": 1, "disagree": 0}, "mean_difference": -0.32, "mean_absolute_difference_as_percent_of_the_mean_size": 11.5, "mean_absolute_difference_in_changes_between_members_as_percent_of_their_mean_size": 23.5}}}]}